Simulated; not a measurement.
{"film": "amorphous In–Ga oxide (In:Ga = 1:5)", "defect": "one added H", "method": "Plane-wave PAW DFT in VASP 6.6.1, with the potentials In_d, Ga_d_GW, Zn, O and H, at 450 eV, in a periodic amorphous cell of about 72 metal atoms, made self-consistent at the one k-point (¼, ¼, ¼). Each run begins with a rough one in PBEsol, which in a charged cell gives a BRMIX warning, as it starts from neutral atoms. Every run is a single point at a structure that r²SCAN relaxed in our DFT code, in a cell that a learned potential had quenched. A defect's structure is a minimum from a search about one site. It needn't be the lowest there, nor its charge the stable one. The cell has one defect for about 100 O, and a uniform background cancels any charge. Its O are matched to the perfect film's by the least movement, which also names any vacant site, and a distance from the defect is from the nearest of that site and its H. The O K edge is the absorption of X-rays by one O's 1s electron, in the dipole approximation, as the mean of three polarisations. The cell is made self-consistent, without spin, with a whole 1s electron or half of one taken from that O and from the cell, in the meta-GGA r²SCAN or LAK. With that density held, the empty levels are found at four special k-points. A line's energy is its level, plus the cost in total energy of the whole hole in the same functional, plus one constant for each method, which puts crystalline ZnO's highest peak at 537.6 eV, the median of seven published spectra, which span 1.1 eV. Lines are Gaussians, 1 eV wide at half height, and there are no vibrations or excitations of a second electron. Everything is for 528 to 548 eV. The edge is where the cross-section first reaches 0.25 Mb, the mean energy is weighted by it, and a peak is a maximum that stands out by 3% of the highest. An initial-state shift is the depth of r²SCAN's 1s level with no hole, less the mean in the perfect cell. For that, the levels of the half of the atoms that lie furthest from the defect are aligned with the perfect cell's. The O is the hydroxyl's, or at a vacancy the one within 4 Å whose level the vacancy changes most, up or down. It's compared with the O at the same site of the perfect film. A film's spectrum would be the mean over all its O. The initial-state shifts aren't corrected for the charged defect's periodic images or background. In, Ga and Zn count as bonded to O within 2.65, 2.35 and 2.5 Å, and to H within 2.45, 2.2 and 2.25, and H to O within 1.3.", "film's_making": "The film is modelled by 8 cubic, periodic and stoichiometric cells of 180 atoms, with no surface and no hydrogen of their own. A learned potential cooled each from a melt, at 10 K/ps from 1,900 to 700 K, at no pressure. r²SCAN relaxed the cells to zero pressure, though a cube keeps a shear stress of about 1 GPa, and aged them: it put a vacancy (neutral, and +2) or a proton at each O, or a hydride beside each metal atom, relaxed, undid that and relaxed again, and kept any form that was over 0.04 eV lower with no O–O or metal–metal bond. A wider search can still find lower ones. A sputtered or ALD film isn't made so, and its structure may differ.", "known_errors": "At three sites in r²SCAN with a whole hole, a 3×3×3 mesh in place of the four k-points changed the cross-section by 1% on average, and moved the edge and peaks by at most 0.1 eV, though a faint peak can come or go. No larger cell was tried, and no second code has repeated a spectrum.", "lab_check": "Six measured peaks of crystalline β-Ga₂O₃, In₂O₃ and Mg(OH)₂ were compared with our nearest ones. On the scale that we had fixed beforehand, from the highest peaks of ZnO and MgO, r²SCAN's with a whole hole were 1.0 eV off on average, or 30% of the peaks' spacing, which misses our bar of 15%. That matched different peaks of MgO, so after seeing the spectra we set the scale here on ZnO alone. On it the miss is 0.5 eV (15%) with a whole hole in either functional, which is no fresh test. Half a hole does as well on the oxides, but gives no separate first peak in the hydroxide. The heights weren't checked, and we found no measured spectrum of a film like these or of a defect.", "series": "O K edges: added H atoms in amorphous In–Ga oxide (In:Ga = 1:5)", "cell": {"name": "cell 1, site 116", "atoms_with_no_defect": "In12 Ga60 O108", "side_Å": 12.97, "film's_density_g/cm³": 5.5}, "charge": "+1", "hydrogen_is": "a hydroxyl", "atoms_within_4_Å_of_the_defect_or_described_below,_by_their_numbers_in_this_cell,_xyz_in_Å": "H 180: 0.00 0.00 0.00; O 160: 0.19 -0.92 0.26; O 153: 0.65 1.51 -0.94; Ga 14: 0.51 -1.88 -1.32; Ga 31: 2.09 1.44 0.17; O 116: 1.49 1.02 1.91; In 9: -0.88 -1.63 2.03; Ga 42: -0.78 2.61 -0.73; O 136: 1.15 -0.52 -2.59; O 154: -1.47 0.31 2.47; O 174: -2.32 1.85 -0.08; Ga 41: 2.21 -0.85 1.80; O 140: 3.00 -0.16 0.14; O 124: -1.31 -1.96 -2.01; Ga 65: 0.29 1.11 -3.12; Ga 28: 0.02 1.24 3.29; O 103: 0.84 -1.13 3.25; O 106: 1.99 -2.63 1.30; O 146: -1.81 -3.02 0.83; O 97: -1.17 2.33 -2.54; Ga 66: -3.03 -1.45 -1.58; O 78: -3.58 -1.14 0.14; O 133: 2.43 -2.54 -1.54; O 177: 0.41 -3.79 -0.91; O 83: -0.89 2.81 2.61; In 8: -2.80 1.88 2.05", "O": "atom 160", "is": "a hydroxyl's O", "neighbours_(and_how_many_O_each_metal_has)": "Ga at 1.87 Å (5 O), In at 2.19 Å (5 O); H at 0.978 Å", "from_the_defect_Å": 0.98, "in_the_perfect_film": "Ga at 1.82 Å (5 O), Ga at 2.07 Å (6 O), In at 2.08 Å (5 O)", "moved_from_there_Å": 0.28, "initial-state_shift_in_r²SCAN_eV": 0.81, "of_which_the_change_from_the_perfect_film_eV": 1.53, "absorption_in_the_perfect_film": {"cross-section_in_Mb_at_every_0.5_eV_from_528_eV": {"r²SCAN, whole hole": "0.00 0.00 0.00 0.00 0.00 0.02 0.07 0.17 0.32 0.51 0.71 0.82 0.76 0.71 0.65 0.61 0.60 0.71 0.94 1.14 1.08 0.96 0.84 0.71 0.65 0.58 0.53 0.46 0.38 0.31 0.26 0.24 0.25 0.27 0.26 0.25 0.26 0.31 0.36 0.40 0.40", "r²SCAN, half a hole": "0.00 0.00 0.00 0.00 0.02 0.05 0.10 0.18 0.30 0.45 0.60 0.72 0.79 0.74 0.66 0.60 0.63 0.72 0.92 1.13 1.21 1.23 1.15 1.07 0.95 0.87 0.77 0.64 0.51 0.41 0.34 0.31 0.32 0.32 0.29 0.28 0.31 0.36 0.42 0.43 0.41", "LAK, whole hole": "0.00 0.00 0.00 0.00 0.00 0.03 0.08 0.18 0.32 0.51 0.70 0.78 0.74 0.72 0.66 0.60 0.57 0.67 0.91 1.11 1.06 0.94 0.80 0.66 0.60 0.55 0.51 0.45 0.38 0.31 0.26 0.25 0.25 0.27 0.27 0.25 0.26 0.30 0.35 0.38 0.38"}, "peaks_in_eV_(and_Mb)": {"r²SCAN, whole hole": "533.5 (0.82), 537.6 (1.15)", "r²SCAN, half a hole": "534.0 (0.79), 538.4 (1.23)", "LAK, whole hole": "533.5 (0.78), 537.6 (1.12)"}, "edge_eV": {"r²SCAN, whole hole": 531.8, "r²SCAN, half a hole": 531.79, "LAK, whole hole": 531.78}, "mean_energy_eV": {"r²SCAN, whole hole": 538.45, "r²SCAN, half a hole": 538.81, "LAK, whole hole": 538.44}}, "absorption_with_the_defect": {"cross-section_in_Mb_at_every_0.5_eV_from_528_eV": {"r²SCAN, whole hole": "0.00 0.00 0.00 0.00 0.00 0.00 0.00 0.00 0.00 0.01 0.03 0.09 0.23 0.46 0.71 0.91 1.07 1.25 1.19 0.96 0.89 1.07 1.36 1.48 1.17 0.84 0.71 0.60 0.54 0.48 0.41 0.34 0.28 0.25 0.24 0.24 0.25 0.26 0.25 0.24 0.28", "r²SCAN, half a hole": "0.00 0.00 0.00 0.00 0.00 0.00 0.00 0.00 0.00 0.02 0.05 0.11 0.21 0.34 0.47 0.58 0.68 0.74 0.80 0.80 0.82 0.98 1.33 1.68 1.65 1.44 1.22 1.04 0.95 0.79 0.62 0.49 0.40 0.34 0.32 0.32 0.33 0.30 0.27 0.29 0.35", "LAK, whole hole": "0.00 0.00 0.00 0.00 0.00 0.00 0.00 0.00 0.00 0.01 0.02 0.08 0.21 0.44 0.70 0.94 1.14 1.30 1.16 0.91 0.85 0.98 1.23 1.39 1.20 0.87 0.72 0.60 0.53 0.49 0.43 0.35 0.28 0.25 0.24 0.25 0.26 0.26 0.26 0.25 0.27"}, "peaks_in_eV_(and_Mb)": {"r²SCAN, whole hole": "536.6 (1.27), 539.4 (1.49)", "r²SCAN, half a hole": "539.7 (1.71)", "LAK, whole hole": "536.5 (1.30), 539.5 (1.39)"}, "edge_eV": {"r²SCAN, whole hole": 534.05, "r²SCAN, half a hole": 534.15, "LAK, whole hole": 534.1}, "mean_energy_eV": {"r²SCAN, whole hole": 539.32, "r²SCAN, half a hole": 540.13, "LAK, whole hole": 539.34}}, "change_from_the_perfect_film_eV": {"edge": {"r²SCAN, whole hole": 2.25, "r²SCAN, half a hole": 2.36, "LAK, whole hole": 2.32}, "mean energy": {"r²SCAN, whole hole": 0.87, "r²SCAN, half a hole": 1.31, "LAK, whole hole": 0.9}}, "run_times": ["r²SCAN ground state, with core levels and field gradients, in VASP, 2 runs (180 to 181 atoms): 590 to 635 s each on 16 vCPUs (AMD EPYC, Intel Xeon).", "r²SCAN single point with a core hole, and its absorption at that density, in VASP, 2 runs (180 to 181 atoms): 2,531 to 4,109 s each on 16 vCPUs (Intel Xeon).", "r²SCAN single point with half a core hole, and its absorption at that density, in VASP, 2 runs (180 to 181 atoms): 3,033 to 3,409 s each on 16 vCPUs (AMD EPYC).", "LAK single point with a core hole, and its absorption at that density, in VASP, 2 runs (180 to 181 atoms): 1,952 to 3,285 s each on 16 vCPUs (AMD EPYC, Intel Xeon).", "LAK ground state, with core levels and field gradients, in VASP, 2 runs (180 to 181 atoms): 637 to 818 s each on 16 vCPUs (AMD EPYC, Intel Xeon)."]}